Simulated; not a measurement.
{"material": "amorphous SiO₂/largely crystalline HfO₂ with an oxide layer of 50% Nb and 50% Zr, at 10.9×10¹⁴ cations/cm²", "family": "thinner and thicker dipole layers between amorphous silica and largely crystalline hafnia", "design": {"dopant": "Zr", "codopant": "Nb", "share": 50, "cations": 12}, "added_cations_1e14_per_cm2": {"Nb": 5.44, "Zr": 5.44}, "method": "Learned potentials made this structure. NEP89 quenched the two films, and PET-MAD relaxed them, and then, with every mass set to 25 u, melted the middle of the stack at 5000 K, held it at 3200 K for 4.5 ps, cooled it to 1400 K in 9 ps and then to 100 K, and relaxed it. r²SCAN at 500 eV (PAW, Γ point, dipole correction) then relaxed it for up to 12 steps, towards 0.12 eV/Å. Atoms tagged 0 stayed where the potentials put them, and those tagged 2 moved as one body. The undoped stacks' and crystalline oxides' values were calculated beforehand in the DFT code, with the same PAW files. A threshold shift is the vacuum step of a blank, which is the same stack with a layer of HfO₂, less this stack's. The blank's layer has as many cations as this one. What HSE06 adds to the blank is taken from a blank with eight. No cell was tested for whether bonds still join the silica to the hafnia.", "check_against_measurements": "At this dose the method failed its check. With La, Al and Y, mean shifts from the blank were 0.37 V off, where predicting no shift gives 0.29, though the three came out in the measured order. From the stack with no layer, which wasn't the check's zero, they were 0.20 V off. The measured values were interpolated or scaled from other doses, and the other elements and quantities are unchecked at this one. No measured shift was compared for Nb. No measured shift was compared for Zr.", "limits": "There is no silicon channel, gate metal or fixed charge, and the layer was put at the interface by hand. The potentials have no explicit long-range electrostatics. PET-MAD's energies favour large dipoles more than r²SCAN's do, so it probably exaggerates differences between layers. The slab's free faces can set its gap. The melt's height is fixed by an assumed volume for each oxide, which the added thickness mostly repeats.", "note": "This is one small glass. Its step scatters from glass to glass by 0.6 to 1.2 V, depending on the layer, so only the mean of many is a prediction. A state's shares are as the DFT code divides it among the atoms, and another division would give other shares.", "zero_of_the_shifts": "The blank only adds HfO₂ to HfO₂, which should shift nothing, yet its vacuum step lies 0.41 ± 0.05 V from that of the stack with no layer, for an unknown cause. So the zero of these shifts is unsure by about that much, and those from the blank were mostly more negative than the measured ones. This layer's mean shift is negative from the blank and positive from the stack with no layer, so the calculation doesn't show which way it moves a threshold.", "threshold_shift_of_all_cells_V": {"mean": -0.252, "standard_error": 0.07, "cells": 127, "mean_from_the_stack_with_no_layer": 0.148}, "r2SCAN": {"vacuum_step_hafnia_less_silica_eV": -0.492, "slab_gap_eV": 2.973, "highest_filled_state_shares": {"Si": 0.0, "O": 0.94, "Hf": 0.05, "Zr": 0.0, "Nb": 0.0}, "lowest_empty_state_shares": {"Si": 0.0, "O": 0.3, "Hf": 0.02, "Zr": 0.06, "Nb": 0.62}, "threshold_shift_V": -1.011, "largest_force_left_eV_per_angstrom": 0.089, "dopants": {"Nb": {"effective_coordination_number": 4.18, "oxygen_bond_angstrom": 1.898, "share_of_its_oxygens_on_Si": 0.08, "share_of_its_oxygens_on_Hf": 0.29}, "Zr": {"effective_coordination_number": 5.48, "oxygen_bond_angstrom": 2.082, "share_of_its_oxygens_on_Si": 0.27, "share_of_its_oxygens_on_Hf": 0.23}}, "Si_O_Si_bridges": 43, "oxygens_on_one_Si": 10, "O_O_bonds": 0}, "structure_from_the_learned_potentials": {"cell_angstrom": [10.5, 10.5, 31.0], "elements": "Si O O Si O O Si O O O O O O O O O O O Si Si O Si O O O O Si Si O O Si O O Si Si O Si O Si Si O O O O Si Si O O O O O O O Si Si O O O Si Si Si O O Si O O O Si O O O Si O O O O Hf O O O O Hf O O O O Hf O O O O O O Hf O Hf O O Hf O O O O Hf Hf Hf Hf Hf O Hf Hf Hf Hf O Hf Hf Hf O Hf O O O O Hf O Hf O O O O O O O O O O Hf O O Hf O Hf O O O O O Zr O O O Zr O O Nb O Zr Nb O O O Zr Nb O Zr O O O O O O Nb O O O O O Nb Nb Zr O O O", "tags": "001001101000110110010000100110111011001001111000011011011100100101110101111211211112112222121222212212221121211121221122111221112212122211222112111111111111111111111111111111111111111", "positions_angstrom": [[9.808, 4.388, 6.053], [6.827, 3.411, 7.847], [8.504, 5.71, 11.685], [0.954, 9.727, 6.5], [6.502, 7.398, 5.504], [4.575, 6.585, 10.134], [2.944, 4.444, 9.102], [2.878, 5.903, 8.409], [0.08, 7.3, 11.893], [0.759, 0.532, 5.515], [5.803, 4.938, 6.056], [9.678, 7.114, 7.508], [8.866, 3.981, 14.687], [4.598, 10.272, 11.046], [9.866, 4.404, 7.668], [3.41, 8.587, 9.21], [9.004, 2.07, 12.067], [4.779, 7.23, 7.342], [6.358, 0.833, 6.488], [8.654, 0.675, 11.189], [8.28, 4.0, 5.659], [10.03, 7.358, 5.945], [0.396, 3.266, 5.56], [7.738, 0.859, 7.387], [6.283, 4.046, 10.392], [0.888, 8.255, 5.819], [6.811, 3.658, 6.25], [9.542, 6.608, 10.842], [1.977, 9.767, 11.121], [4.859, 0.7, 7.204], [0.094, 4.29, 9.075], [2.68, 6.621, 12.201], [5.262, 2.264, 11.999], [3.263, 0.778, 7.639], [5.798, 3.227, 9.079], [2.98, 4.566, 10.708], [3.914, 7.117, 8.685], [10.159, 9.804, 7.522], [5.642, 1.011, 11.018], [6.037, 6.415, 6.7], [4.265, 3.652, 8.666], [6.887, 6.1, 15.177], [5.818, 1.661, 9.543], [1.573, 3.754, 8.708], [3.802, 5.818, 11.377], [0.844, 1.93, 6.365], [7.196, 6.24, 7.858], [6.655, 10.052, 5.507], [10.175, 5.834, 5.378], [1.004, 1.586, 11.881], [10.49, 5.699, 9.853], [2.39, 1.992, 6.928], [9.769, 10.081, 11.788], [3.277, 9.902, 10.155], [7.415, 8.677, 5.902], [8.641, 7.573, 9.838], [10.093, 3.185, 10.15], [3.101, 0.742, 9.242], [9.21, 0.554, 8.034], [8.287, 7.394, 8.276], [10.456, 2.831, 11.67], [6.299, 2.237, 5.644], [8.869, 8.301, 5.257], [0.905, 10.471, 12.073], [10.222, 1.77, 7.565], [7.014, 3.868, 13.057], [7.1, 0.39, 11.448], [5.842, 3.817, 11.952], [7.6, 8.695, 7.544], [9.016, 0.636, 9.633], [2.43, 9.941, 7.168], [6.449, 5.654, 16.665], [6.205, 2.732, 21.991], [7.956, 5.368, 20.18], [0.901, 5.143, 20.14], [6.209, 8.981, 25.732], [6.236, 4.06, 20.481], [2.663, 7.952, 21.986], [2.711, 8.984, 25.733], [7.632, 10.453, 20.001], [8.429, 1.874, 16.211], [9.553, 9.682, 20.066], [5.999, 1.818, 14.908], [4.456, 6.578, 23.729], [0.362, 1.042, 16.113], [4.625, 5.51, 19.867], [4.454, 2.58, 25.305], [9.707, 6.542, 25.69], [0.957, 9.303, 23.92], [2.707, 3.729, 25.743], [1.015, 10.351, 20.268], [6.205, 1.287, 25.676], [5.396, 1.279, 17.592], [2.708, 10.418, 24.2], [0.95, 1.332, 23.72], [6.209, 10.418, 24.203], [4.453, 1.328, 23.72], [9.753, 5.47, 22.088], [9.709, 10.422, 24.206], [9.709, 8.986, 25.738], [1.677, 8.692, 16.698], [4.458, 9.301, 23.914], [7.958, 1.331, 23.724], [4.459, 7.834, 25.31], [0.975, 1.467, 21.599], [7.807, 1.404, 21.59], [0.955, 2.58, 25.31], [2.736, 3.971, 20.26], [6.202, 3.729, 25.733], [0.996, 6.626, 21.523], [7.936, 6.77, 21.636], [9.574, 4.056, 20.298], [7.96, 7.834, 25.311], [6.133, 5.357, 22.08], [6.206, 5.169, 24.209], [2.706, 5.17, 24.216], [4.538, 6.811, 21.594], [9.88, 3.511, 18.35], [0.958, 7.836, 25.315], [9.706, 1.29, 25.681], [4.556, 2.943, 20.106], [2.785, 0.172, 22.091], [4.464, 0.121, 20.036], [9.708, 5.172, 24.216], [7.961, 6.58, 23.728], [2.772, 9.328, 20.558], [9.594, 0.158, 21.965], [6.169, 0.268, 22.156], [7.958, 4.054, 23.923], [7.962, 9.303, 23.918], [2.759, 5.411, 21.915], [2.708, 6.541, 25.686], [2.652, 3.701, 18.17], [2.703, 1.287, 25.671], [0.957, 4.056, 23.928], [6.211, 6.539, 25.681], [4.55, 6.938, 18.277], [10.075, 6.283, 14.204], [4.453, 4.052, 23.918], [7.956, 2.583, 25.31], [9.705, 3.731, 25.742], [4.528, 1.509, 21.632], [2.696, 2.66, 21.834], [0.954, 6.583, 23.732], [2.698, 1.029, 17.052], [4.921, 9.008, 17.804], [4.887, 5.073, 12.34], [9.431, 4.415, 16.649], [8.333, 0.271, 13.927], [10.269, 6.176, 17.219], [4.136, 7.968, 19.947], [1.119, 2.301, 17.778], [9.857, 0.804, 18.488], [7.796, 2.819, 20.065], [9.284, 9.205, 13.818], [8.098, 7.918, 13.46], [8.142, 5.709, 13.673], [9.083, 0.261, 16.899], [2.113, 5.627, 14.601], [3.667, 3.162, 15.484], [9.551, 7.917, 21.112], [7.795, 2.263, 14.295], [0.814, 7.542, 17.905], [1.228, 2.517, 19.861], [2.756, 4.767, 16.404], [9.66, 9.234, 15.635], [0.913, 3.72, 16.288], [6.296, 7.811, 21.49], [0.912, 9.906, 13.603], [1.418, 7.774, 19.74], [3.59, 0.274, 14.77], [4.385, 1.555, 15.885], [7.45, 4.483, 17.145], [7.453, 10.02, 17.422], [6.466, 6.819, 17.803], [4.806, 5.354, 16.742], [9.767, 2.647, 21.693], [5.881, 10.319, 18.59], [1.062, 5.868, 13.123], [1.793, 10.31, 15.604], [2.629, 6.471, 17.631], [9.873, 8.706, 18.306], [0.48, 4.114, 12.504]]}, "structure_after_r2SCAN": {"cell_angstrom": [10.5, 10.5, 31.0], "elements": "Si O O Si O O Si O O O O O O O O O O O Si Si O Si O O O O Si Si O O Si O O Si Si O Si O Si Si O O O O Si Si O O O O O O O Si Si O O O Si Si Si O O Si O O O Si O O O Si O O O O Hf O O O O Hf O O O O Hf O O O O O O Hf O Hf O O Hf O O O O Hf Hf Hf Hf Hf O Hf Hf Hf Hf O Hf Hf Hf O Hf O O O O Hf O Hf O O O O O O O O O O Hf O O Hf O Hf O O O O O Zr O O O Zr O O Nb O Zr Nb O O O Zr Nb O Zr O O O O O O Nb O O O O O Nb Nb Zr O O O", "tags": "001001101000110110010000100110111011001001111000011011011100100101110101111211211112112222121222212212221121211121221122111221112212122211222112111111111111111111111111111111111111111", "positions_angstrom": [[9.808, 4.388, 6.053], [6.827, 3.411, 7.847], [8.549, 5.543, 11.632], [0.954, 9.727, 6.5], [6.502, 7.398, 5.504], [4.554, 6.596, 10.156], [2.945, 4.445, 9.107], [2.878, 5.903, 8.409], [-0.094, 7.413, 11.92], [0.759, 0.532, 5.515], [5.803, 4.938, 6.056], [9.678, 7.114, 7.508], [9.066, 3.663, 14.471], [4.638, 10.209, 10.995], [9.866, 4.404, 7.668], [3.465, 8.605, 9.131], [9.076, 1.931, 12.048], [4.779, 7.23, 7.342], [6.358, 0.833, 6.488], [8.684, 0.553, 11.182], [8.28, 4.0, 5.659], [10.03, 7.358, 5.945], [0.396, 3.266, 5.56], [7.738, 0.859, 7.387], [6.281, 3.996, 10.401], [0.888, 8.255, 5.819], [6.811, 3.658, 6.25], [9.505, 6.572, 10.854], [1.986, 9.652, 10.985], [4.859, 0.7, 7.204], [0.091, 4.285, 9.088], [2.7, 6.572, 12.255], [5.171, 2.205, 11.944], [3.263, 0.778, 7.639], [5.798, 3.198, 9.082], [2.988, 4.568, 10.715], [3.914, 7.117, 8.685], [10.159, 9.804, 7.522], [5.656, 0.967, 11.0], [6.037, 6.415, 6.7], [4.265, 3.652, 8.666], [6.966, 5.706, 15.09], [5.854, 1.622, 9.525], [1.574, 3.759, 8.712], [3.837, 5.79, 11.402], [0.844, 1.93, 6.365], [7.196, 6.24, 7.858], [6.655, 10.052, 5.507], [10.175, 5.834, 5.378], [1.04, 1.434, 11.796], [10.522, 5.694, 9.888], [2.39, 1.992, 6.928], [9.809, 9.946, 11.673], [3.312, 9.884, 10.108], [7.415, 8.677, 5.902], [8.594, 7.522, 9.844], [10.097, 3.132, 10.12], [3.123, 0.753, 9.238], [9.21, 0.554, 8.034], [8.287, 7.394, 8.276], [10.512, 2.693, 11.612], [6.299, 2.237, 5.644], [8.869, 8.301, 5.257], [0.935, 10.311, 11.996], [10.222, 1.77, 7.565], [7.037, 3.633, 13.022], [7.116, 0.373, 11.499], [5.84, 3.72, 11.957], [7.6, 8.695, 7.544], [8.974, 0.592, 9.617], [2.43, 9.941, 7.168], [6.584, 5.102, 16.54], [6.299, 2.023, 21.834], [8.046, 4.667, 20.013], [0.987, 4.452, 19.988], [6.296, 8.253, 25.564], [6.328, 3.368, 20.34], [2.741, 7.26, 21.824], [2.798, 8.256, 25.566], [7.702, 9.754, 19.75], [8.713, 1.581, 16.011], [9.648, 8.969, 19.835], [6.181, 1.316, 14.738], [4.542, 5.851, 23.561], [0.544, 0.478, 15.93], [4.75, 4.857, 19.724], [4.541, 1.853, 25.138], [9.794, 5.814, 25.522], [1.044, 8.575, 23.752], [2.794, 3.001, 25.575], [1.09, 9.648, 20.064], [6.292, 0.56, 25.508], [5.505, 0.715, 17.457], [2.795, 9.69, 24.032], [1.036, 0.605, 23.552], [6.296, 9.691, 24.035], [4.54, 0.6, 23.552], [9.836, 4.757, 21.919], [9.796, 9.695, 24.038], [9.796, 8.258, 25.57], [1.771, 8.116, 16.564], [4.545, 8.573, 23.746], [8.045, 0.604, 23.556], [4.546, 7.107, 25.142], [1.067, 0.746, 21.43], [7.892, 0.682, 21.43], [1.042, 1.853, 25.142], [2.82, 3.283, 20.158], [6.289, 3.002, 25.565], [1.074, 5.943, 21.356], [8.046, 6.065, 21.478], [9.658, 3.359, 20.162], [8.047, 7.107, 25.143], [6.228, 4.651, 21.924], [6.292, 4.441, 24.041], [2.793, 4.442, 24.048], [4.648, 6.128, 21.453], [10.015, 2.805, 18.221], [1.045, 7.109, 25.147], [9.792, 0.562, 25.513], [4.633, 2.276, 19.978], [2.874, -0.534, 21.907], [4.58, -0.526, 19.84], [9.794, 4.444, 24.049], [8.048, 5.853, 23.56], [2.86, 8.625, 20.392], [9.66, -0.561, 21.756], [6.261, -0.447, 21.969], [8.045, 3.327, 23.755], [8.048, 8.576, 23.75], [2.853, 4.715, 21.752], [2.795, 5.814, 25.518], [2.774, 3.082, 18.046], [2.79, 0.56, 25.503], [1.044, 3.328, 23.76], [6.298, 5.811, 25.513], [4.704, 6.31, 18.172], [10.202, 6.194, 14.1], [4.54, 3.324, 23.75], [8.042, 1.855, 25.142], [9.792, 3.004, 25.574], [4.615, 0.816, 21.475], [2.774, 1.961, 21.712], [1.04, 5.856, 23.564], [2.861, 0.433, 16.897], [5.119, 8.374, 17.656], [4.919, 5.011, 12.343], [9.585, 3.706, 16.51], [8.622, -0.112, 13.92], [10.529, 5.458, 16.962], [4.288, 7.336, 19.825], [1.268, 1.63, 17.631], [9.937, -0.002, 18.17], [7.887, 2.114, 19.917], [9.43, 8.665, 13.584], [8.023, 7.6, 13.393], [8.234, 5.384, 13.629], [9.172, -0.246, 16.504], [2.188, 5.134, 14.528], [3.818, 2.591, 15.349], [9.662, 7.213, 20.943], [7.956, 1.878, 14.167], [0.947, 6.88, 17.719], [1.369, 1.797, 19.704], [2.875, 4.137, 16.335], [9.83, 8.666, 15.414], [1.083, 3.044, 16.129], [6.409, 7.11, 21.38], [1.061, 9.653, 13.457], [1.557, 7.074, 19.566], [3.799, -0.299, 14.637], [4.582, 0.993, 15.73], [7.598, 3.909, 16.893], [7.559, 9.594, 17.086], [6.63, 6.185, 17.746], [4.958, 4.77, 16.596], [9.88, 1.934, 21.527], [6.02, 9.722, 18.435], [1.188, 5.638, 13.15], [1.976, 9.741, 15.45], [2.802, 5.871, 17.476], [9.914, 7.822, 18.197], [0.554, 3.967, 12.428]]}, "run_times": ["melt and quench of 2 cells with the learned potential PET-MAD, 64 runs (183 atoms): 2,606 to 5,944 s each on 4 vCPUs (AMD EPYC, Intel Xeon).", "r²SCAN relaxation, 127 runs (183 atoms): 111 to 763 s each on 16 vCPUs (AMD EPYC, Intel Xeon).", "HSE06 single point, 4 runs (183 atoms): 611 to 882 s each on 16 vCPUs (AMD EPYC, Intel Xeon)."]}